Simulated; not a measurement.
{"formula": "CrMnRu4", "space_group": "Amm2", "property": "plasma frequency and Fermi velocity", "method": {"name": "r²SCAN", "program": "The DFT code and BoltzTraP2 26.3.1", "known_error": "In our tests on 28 metals, its plasma frequencies missed the measured ones by 13% in the median and were mostly too high, most of all in the magnets Fe and FeSn, at 1.7 and 2.6 times the measured."}, "notes": ["BoltzTraP2 interpolated the bands from 5186 irreducible k-points. The sums over the Fermi surface are at 300 K, without spin–orbit coupling, averaged over magnetic domains. The plasma frequency is Drude's, unscreened. All electrons are taken to have one mean free path λ, which isn't calculated. Correlations that make electrons heavier are left out.", "These are the figures of the magnetic order that is given, and can change much with that order.", "The remaining notes are on the crystal's structure and ground state.", "r²SCAN puts the magnetic metals Cr, Fe and Co too low in energy beside many of their compounds, so one that has been made can seem unstable, most of all where that element is among its competing phases.", "r²SCAN can give a metal moments that are too large, or that the real one lacks, and can choose the wrong order."], "values": {"plasma_frequency_eV": 3.15, "rms_fermi_velocity_1e5_m_per_s": 2.44, "resistivity_times_mean_free_path_1e-16_ohm_m2": 13.5, "lowest_plasma_frequency_eV": 2.77, "highest_plasma_frequency_eV": 3.77, "resistivity_times_mean_free_path_along_best_axis_1e-16_ohm_m2": 9.52, "resistivity_times_mean_free_path_along_worst_axis_1e-16_ohm_m2": 18.6}, "structure": {"cell": {"a": 4.255, "b": 2.72, "c": 13.856}, "sites": [["Cr", "2a", 0, 0, 0], ["Mn", "2b", 0.5, 0, 0.2169], ["Ru", "2a", 0, 0, 0.3311], ["Ru", "2a", 0, 0, 0.6693], ["Ru", "2b", 0.5, 0, 0.5491], ["Ru", "2b", 0.5, 0, 0.8876]], "relaxed_in": "r²SCAN", "starting_structure": "a calculated one from the Alexandria database"}, "ground_state": {"method": "r²SCAN", "program": "dft", "energy_above_hull_meV_per_atom": 90, "magnetic_order": "antiferromagnetic"}, "notes_on_the_results": {"notes": ["The plasma frequency is 3.77 eV along b, 2.80 along c and 2.77 along a, with a root mean square of 3.15. On their own k-mesh, these sums have 0.86 states per eV and atom at the Fermi level.", "The resistivity times λ is 9.52 × 10⁻¹⁶ Ω m² along b, 15.9 along a and 18.6 along c, with a harmonic mean of 13.5."]}, "run_times": {"this_property": ["r²SCAN single point with band energies, 21 runs (12 atoms, 594 k-points, spin-polarised): from 76 s (bands at 470 k-points) to 2.7 min (bands at 471 k-points) on 16 vCPUs, summing to 38 min.", "BoltzTraP2, band interpolation and Boltzmann transport, 3 runs (12 atoms, 20 bands): from 5 s (244 irreducible k-points) to 19 s (1,882 irreducible k-points) on 4 vCPUs (AMD EPYC), summing to 31 s.", "BoltzTraP2, band interpolation and Boltzmann transport (12 atoms, 20 bands, 5,186 irreducible k-points): 63 s on 32 vCPUs (Intel Xeon).", "Together these used 11 vCPU-hours."]}}